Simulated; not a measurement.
{"formula": "C16H15N3O3S", "space_group": "P-1", "property": "Bader charges", "method": {"name": "r²SCAN+rVV10, with Bader's analysis of the density", "program": "our DFT code", "known_error": "In our tests on over 100 crystals, our DFT code's and VASP's mean charges of an element differed by 0.01 e in the median, and by about 0.3 e at most, in perchlorates, where our DFT code's match a calculation with all the electrons."}, "notes": ["Sites are numbered by element in the order of the structure's list, and are given only where an element's atoms differ by 0.05 e or more.", "A Bader charge is not an oxidation state: in a salt it's usually smaller, and in an alloy it also counts how the atoms share the space.", "Our own script averages the atoms' charges, and gives any maximum of the density on a bond between two like atoms of a non-metal or metalloid to those atoms.", "The remaining notes are on the crystal's structure and ground state.", "In a crystal of molecules, the gap in r²SCAN+rVV10 was typically 35 to 45% narrower than by G₀W₀ in our tests."], "values": {"mean_charges_e": {"C": 0.14, "H": 0.1, "O": -1.31, "N": -1.02, "S": 3.21}, "charges_of_unlike_sites_e": {"C1": 0.66, "C2": 0.0, "C3": -0.02, "C4": 0.0, "C5": -0.02, "C6": -0.21, "C7": 0.53, "C8": 0.0, "C9": 0.69, "C10": -0.02, "C11": -0.01, "C12": 0.32, "C13": -0.01, "C14": -0.04, "C15": -0.01, "C16": 0.44, "H1": 0.06, "H2": 0.08, "H3": 0.09, "H4": 0.07, "H5": 0.12, "H6": 0.11, "H7": 0.09, "H8": 0.45, "H9": 0.05, "H10": 0.08, "H11": 0.05, "H12": 0.05, "H13": 0.06, "H14": 0.03, "H15": 0.07, "O1": -1.17, "O2": -1.38, "O3": -1.39, "N1": -0.83, "N2": -0.85, "N3": -1.38}, "mean_basin_volumes_Å3": {"C": 10.0, "H": 6.2, "O": 17.1, "N": 13.4, "S": 5.4}}, "structure": {"cell": {"a": 8.079, "b": 9.411, "c": 10.744, "alpha": 97.52, "beta": 105.81, "gamma": 111.82}, "sites": [["C", "2i", 0.0146, 0.3619, 0.3974], ["C", "2i", 0.0209, 0.6088, 0.1441], ["C", "2i", 0.05, 0.1223, 0.1307], ["C", "2i", 0.048, 0.5706, 0.7125], ["C", "2i", 0.0578, 0.0442, 0.7281], ["C", "2i", 0.0816, 0.5433, 0.246], ["C", "2i", 0.0969, 0.9716, 0.8298], ["C", "2i", 0.1301, 0.9793, 0.3356], ["C", "2i", 0.1762, 0.9069, 0.4431], ["C", "2i", 0.1723, 0.4384, 0.9197], ["C", "2i", 0.2343, 0.1417, 0.1917], ["C", "2i", 0.2239, 0.4107, 0.4667], ["C", "2i", 0.2421, 0.6171, 0.7801], ["C", "2i", 0.2762, 0.0719, 0.2951], ["C", "2i", 0.3032, 0.5515, 0.8813], ["C", "2i", 0.4214, 0.0697, 0.8509], ["H", "2i", 0.0148, 0.1777, 0.0514], ["H", "2i", 0.1255, 0.6983, 0.1171], ["H", "2i", 0.1673, 0.1161, 0.6941], ["H", "2i", 0.2209, 0.3891, 1.0003], ["H", "2i", 0.2502, 0.3974, 0.5684], ["H", "2i", 0.2715, 0.3337, 0.4153], ["H", "2i", 0.326, 0.9477, 0.5027], ["H", "2i", 0.3094, 0.654, 0.5268], ["H", "2i", 0.3458, 0.2141, 0.1595], ["H", "2i", 0.344, 0.7068, 0.7517], ["H", "2i", 0.4202, 0.0875, 0.3446], ["H", "2i", 0.3883, 0.0144, 0.7462], ["H", "2i", 0.4542, 0.5885, 0.9303], ["H", "2i", 0.4424, 0.1929, 0.8609], ["H", "2i", 0.4509, 0.9347, 0.0861], ["O", "2i", 0.2723, 0.9843, 0.8964], ["O", "2i", 0.3942, 0.5131, 0.2583], ["O", "2i", 0.4208, 0.7798, 0.3484], ["N", "2i", 0.045, 0.7966, 0.4664], ["N", "2i", 0.1159, 0.7378, 0.5688], ["N", "2i", 0.3421, 0.5757, 0.4736], ["S", "2i", 0.3289, 0.6107, 0.3274]], "relaxed_in": "r²SCAN+rVV10", "starting_structure": "a measured one from the Crystallography Open Database"}, "ground_state": {"method": "r²SCAN+rVV10", "program": "our DFT code", "energy_above_hull_meV_per_atom": 281, "magnetic_order": "none"}, "notes_on_the_results": {"notes": ["The remaining notes are on the crystal's structure and ground state.", "Its volume ends 7% smaller than in the measured structure from which it began. The calculation leaves out thermal and zero-point expansion."]}, "run_times": {"this_property": ["Our DFT code, r²SCAN+rVV10 single point with Bader charges (76 atoms, 60 k-points): 49 s on 16 vCPUs (AMD EPYC)."]}}